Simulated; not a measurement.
{"material": "amorphous Tm₀.₈Al₀.₂O₁.₀₉N₀.₂₇ on GaN", "family": "amorphous insulators on GaN and silicon carbide", "design": {"channel": "GaN", "host": "Tm", "guest": "Al", "share": 0.2, "nitrogen": 0.2}, "what": "one cell of amorphous Tm₀.₈Al₀.₂O₁.₀₉N₀.₂₇", "formula": "Al9Tm35N12O48", "method": "Quenched from the melt with the learned potential PET-MAD, which also gave the vibrations, and relaxed with its cell in r²SCAN (our DFT code). The gap with vibrations is from one snapshot, so its difference from the gap at rest is noisy. A gap is at Γ. It passes over one filled level for every 20 anions, and up to as many empty ones that are spread over fewer than ten atoms. The optical permittivity is from r²SCAN in VASP.", "check_against_measurements": {"summary": "Barriers for holes were compared with 18 photoemission values from three groups, mostly of simple oxides on GaN. A change of insulator within one group's values was 0.63 eV off, against 1.03 eV for predicting no change, but among the metal oxides alone it was hardly better than predicting no change. Barriers for electrons failed the same check (1.6 eV off, no better than no change), and oxynitrides, the interface's own dipole and the other properties are unchecked.", "properties": {"barrier for holes": {"bar": "missed, with an error in a change of 0.63 eV, where 0.5 was allowed and predicting no change gives 1.03", "least_change_taken_as_resolved": "0.65 eV"}}, "failed": {"barrier for electrons": "an error in a change of 1.63 eV, against a bar of 0.50 and 1.60 for predicting no change"}}, "known_limit": "Against 12 measured cases on GaN and SiC, ten of this method's conduction edges were within about 0.8 eV, as often high as low. MgO's was about 3 eV too low, and that of an oxide of Al and Ti 1.5 eV too high. So a change in the barrier for electrons between insulators was no better than predicting none. Where our DFT code holds a lanthanide's 4f shell in the core, it uses pslibrary's PAW files with an added f projector. That projector was set by agreement with VASP, so a repeat in VASP isn't wholly independent.", "caveats": ["The learned potential treated Tm as Lu. DFT has Tm with its 4f shell in the core, so the edges leave out any 4f levels.", "By our own rule, a cell is partly crystallised if its cations' strongest Bragg peak is over half a perfect crystal's. Glassy ones have 0.15 to 0.4 of it, and some lie between.", "The hybrid's gaps of these glasses can miss those of real films by about 2 eV either way. Silica's is 9.9 eV against a measured 8.9 (Afanas'ev and Stesmans, 2000), and MgO's barriers on GaN are 2.3 eV for holes and 0.1 for electrons, against a measured 1.2 and 2.8 (Supardan and colleagues, 2019)."], "quench_ps": 14.4, "partly_crystallised": false, "density_g_cm3": 7.836, "optical_permittivity_zz": 3.941, "gap_ev": {"r2scan": 3.108, "hse06": 3.915, "dielectric_dependent_pbe0": 4.67, "dielectric_dependent_pbe0_with_vibrations": 4.459}, "cations": {"Al": {"anions_around": 4.0, "median_bond_angstrom": 1.805}, "Tm": {"anions_around": 5.829, "median_bond_angstrom": 2.26}}, "largest_force_left_ev_angstrom": 0.033, "structure_from_learned_potential": {"lattice_angstrom": [[11.44, 0.0, 0.0], [0.0, 11.44, 0.0], [0.0, 0.0, 11.44]], "sites_fractional": [["O", 0.6454, 0.8526, 0.7588], ["O", 0.4303, 0.6441, 0.4088], ["O", 0.7467, 0.3441, 0.9994], ["Tm", 0.0975, 0.3576, 0.1649], ["O", 0.0741, 0.643, 0.941], ["O", 0.6323, 0.4783, 0.7464], ["Tm", 0.6843, 0.6681, 0.801], ["Tm", 0.1713, 0.3019, 0.8689], ["Tm", 0.1623, 0.8249, 0.536], ["O", 0.012, 0.0331, 0.1003], ["Tm", 0.6598, 0.7891, 0.1845], ["O", 0.8747, 0.3447, 0.7951], ["N", 0.8308, 0.624, 0.9223], ["Tm", 0.9723, 0.5163, 0.8548], ["Tm", 0.7549, 0.0066, 0.7845], ["O", 0.21, 0.1164, 0.3142], ["Tm", 0.4086, 0.8306, 0.3989], ["Tm", 0.9413, 0.2016, 0.3311], ["O", 0.1848, 0.86, 0.834], ["O", 0.1199, 0.1134, 0.8929], ["Al", 0.0492, 0.8884, 0.7592], ["Tm", 0.2314, 0.5226, 0.0135], ["Tm", 0.2609, 0.3533, 0.5114], ["O", 0.0413, 0.7854, 0.1677], ["N", 0.8975, 0.1903, 0.506], ["N", 0.2496, 0.4801, 0.8328], ["Tm", 0.2134, 0.7373, 0.169], ["O", 0.2944, 0.9635, 0.5057], ["O", 0.2422, 0.3283, 0.0502], ["N", 0.1784, 0.5351, 0.2122], ["Al", 0.9855, 0.0539, 0.947], ["O", 0.9807, 0.5927, 0.3854], ["O", 0.8432, 0.4513, 0.5288], ["O", 0.339, 0.1871, 0.5186], ["Tm", 0.943, 0.7694, 0.9939], ["O", 0.7945, 0.6267, 0.224], ["Al", 0.3262, 0.0824, 0.4093], ["N", 0.0236, 0.3749, 0.9828], ["O", 0.649, 0.4481, 0.3806], ["Al", 0.8896, 0.2991, 0.9443], ["N", 0.9325, 0.9235, 0.8669], ["O", 0.4089, 0.4721, 0.5938], ["O", 0.4491, 0.0228, 0.3309], ["Tm", 0.963, 0.3326, 0.6252], ["Tm", 0.6685, 0.5018, 0.5663], ["Al", 0.3477, 0.6045, 0.5355], ["Al", 0.7488, 0.1476, 0.5591], ["O", 0.4565, 0.7898, 0.1977], ["O", 0.4856, 0.6677, 0.8196], ["O", 0.7128, 0.8468, 0.3597], ["Tm", 0.2551, 0.9907, 0.9406], ["O", 0.1555, 0.267, 0.6682], ["Tm", 0.692, 0.1577, 0.0792], ["Tm", 0.831, 0.4785, 0.3409], ["N", 0.7488, 0.6607, 0.6173], ["N", 0.7953, 0.1172, 0.2327], ["O", 0.6292, 0.6665, 0.045], ["Tm", 0.9355, 0.6342, 0.578], ["O", 0.9153, 0.3598, 0.2327], ["O", 0.2801, 0.6986, 0.998], ["O", 0.3791, 0.365, 0.3516], ["O", 0.9686, 0.8039, 0.4786], ["Tm", 0.3711, 0.5258, 0.274], ["Al", 0.8854, 0.9972, 0.1856], ["O", 0.4883, 0.335, 0.8786], ["O", 0.9656, 0.9856, 0.3235], ["O", 0.8322, 0.8596, 0.1396], ["Tm", 0.1976, 0.6756, 0.792], ["O", 0.5151, 0.8567, 0.5474], ["Al", 0.1134, 0.5163, 0.3607], ["Tm", 0.2417, 0.0893, 0.6519], ["O", 0.2242, 0.5437, 0.4619], ["Tm", 0.6546, 0.0279, 0.3342], ["O", 0.3815, 0.0238, 0.7723], ["O", 0.6177, 0.9794, 0.1529], ["O", 0.6275, 0.0986, 0.9002], ["Tm", 0.4323, 0.4847, 0.7793], ["Tm", 0.1346, 0.9722, 0.2417], ["O", 0.0467, 0.7436, 0.6935], ["N", 0.305, 0.7255, 0.6292], ["Tm", 0.426, 0.3005, 0.049], ["O", 0.4563, 0.8974, 0.9467], ["Tm", 0.9151, 0.7624, 0.3036], ["O", 0.2182, 0.8178, 0.343], ["O", 0.0996, 0.3604, 0.3846], ["O", 0.2531, 0.919, 0.1124], ["O", 0.4116, 0.5098, 0.0919], ["O", 0.8628, 0.1478, 0.9518], ["Tm", 0.5504, 0.2993, 0.3518], ["Tm", 0.4446, 0.8384, 0.7181], ["Tm", 0.6926, 0.83, 0.5561], ["Tm", 0.4583, 0.7167, 0.0021], ["O", 0.0244, 0.5054, 0.6785], ["Al", 0.482, 0.0491, 0.8958], ["Tm", 0.7499, 0.5344, 0.0619], ["O", 0.5626, 0.2523, 0.1751], ["N", 0.3932, 0.1162, 0.0099], ["O", 0.6382, 0.1723, 0.4531], ["Tm", 0.9451, 0.9947, 0.5177], ["Tm", 0.6653, 0.3111, 0.8229], ["O", 0.7089, 0.1896, 0.6986], ["Tm", 0.4328, 0.9823, 0.142], ["N", 0.0891, 0.9786, 0.6329], ["N", 0.7766, 0.9905, 0.592]]}, "structure_after_r2scan": {"lattice_angstrom": [[11.638, 0.015, -0.064], [0.015, 11.578, -0.051], [-0.064, -0.051, 11.153]], "sites_fractional": [["O", 0.6421, 0.8566, 0.7499], ["O", 0.4358, 0.6549, 0.4153], ["O", 0.7603, 0.3428, 0.0052], ["Tm", 0.1187, 0.3401, 0.1761], ["O", 0.0828, 0.6234, 0.9783], ["O", 0.6417, 0.4877, 0.749], ["Tm", 0.6889, 0.6772, 0.8062], ["Tm", 0.18, 0.2848, 0.8793], ["Tm", 0.1547, 0.8191, 0.5349], ["O", 0.0236, 0.0152, 0.0847], ["Tm", 0.6668, 0.7987, 0.1773], ["O", 0.8827, 0.3468, 0.7981], ["N", 0.8433, 0.6231, 0.9197], ["Tm", 0.9829, 0.5061, 0.8675], ["Tm", 0.747, 0.0099, 0.7796], ["O", 0.1541, 0.1647, 0.2817], ["Tm", 0.4059, 0.8341, 0.3762], ["Tm", 0.9619, 0.1928, 0.3278], ["O", 0.1253, 0.8374, 0.889], ["O", 0.119, 0.1014, 0.8791], ["Al", 0.0312, 0.8744, 0.767], ["Tm", 0.2423, 0.5127, 0.0164], ["Tm", 0.2634, 0.3687, 0.5446], ["O", 0.0389, 0.7921, 0.1744], ["N", 0.9055, 0.1876, 0.5067], ["N", 0.259, 0.4702, 0.8284], ["Tm", 0.1953, 0.7232, 0.1483], ["O", 0.187, 0.0045, 0.4531], ["O", 0.2598, 0.3284, 0.0565], ["N", 0.1816, 0.5227, 0.2238], ["Al", 0.9833, 0.0476, 0.9335], ["O", 0.9829, 0.5927, 0.3913], ["O", 0.8404, 0.457, 0.5343], ["O", 0.3115, 0.193, 0.5133], ["Tm", 0.9543, 0.7727, 0.9902], ["O", 0.7999, 0.6227, 0.2224], ["Al", 0.2685, 0.1193, 0.3856], ["N", 0.0379, 0.3533, 0.9894], ["O", 0.6545, 0.4433, 0.3728], ["Al", 0.8995, 0.2921, 0.948], ["N", 0.909, 0.9235, 0.8564], ["O", 0.424, 0.4887, 0.5984], ["O", 0.3674, 0.0294, 0.309], ["Tm", 0.9769, 0.3407, 0.6137], ["Tm", 0.6643, 0.5108, 0.5612], ["Al", 0.3551, 0.6185, 0.544], ["Al", 0.7582, 0.1529, 0.5579], ["O", 0.4743, 0.8014, 0.1951], ["O", 0.4954, 0.6711, 0.8199], ["O", 0.7289, 0.8384, 0.3548], ["Tm", 0.2446, 0.9713, 0.9347], ["O", 0.1536, 0.2661, 0.6792], ["Tm", 0.6996, 0.1544, 0.0738], ["Tm", 0.8395, 0.4728, 0.3414], ["N", 0.7438, 0.6679, 0.6118], ["N", 0.8181, 0.1157, 0.2181], ["O", 0.638, 0.6754, 0.0296], ["Tm", 0.9302, 0.6334, 0.5846], ["O", 0.941, 0.3556, 0.2469], ["O", 0.2866, 0.6921, 0.9751], ["O", 0.3811, 0.362, 0.3591], ["O", 0.9704, 0.8013, 0.4851], ["Tm", 0.3675, 0.5259, 0.2894], ["Al", 0.9017, 0.9908, 0.1716], ["O", 0.51, 0.3418, 0.8824], ["O", 0.9655, 0.9721, 0.3194], ["O", 0.8333, 0.8614, 0.1264], ["Tm", 0.1941, 0.6668, 0.7987], ["O", 0.5024, 0.8701, 0.536], ["Al", 0.116, 0.5174, 0.3768], ["Tm", 0.2208, 0.0913, 0.6486], ["O", 0.2366, 0.5525, 0.4689], ["Tm", 0.7047, 0.0296, 0.3396], ["O", 0.3668, 0.0147, 0.7615], ["O", 0.6174, 0.9894, 0.1732], ["O", 0.616, 0.0871, 0.9016], ["Tm", 0.4451, 0.491, 0.7883], ["Tm", 0.144, 0.9613, 0.2522], ["O", 0.0457, 0.7349, 0.6994], ["N", 0.3016, 0.735, 0.6419], ["Tm", 0.4357, 0.2905, 0.043], ["O", 0.4487, 0.8966, 0.9386], ["Tm", 0.9114, 0.7615, 0.3077], ["O", 0.2252, 0.7989, 0.3383], ["O", 0.0977, 0.3777, 0.4463], ["O", 0.258, 0.9062, 0.1128], ["O", 0.415, 0.5323, 0.1018], ["O", 0.8634, 0.144, 0.944], ["Tm", 0.5517, 0.2975, 0.3501], ["Tm", 0.4497, 0.8388, 0.7202], ["Tm", 0.6819, 0.8339, 0.5491], ["Tm", 0.4591, 0.7146, 0.0095], ["O", 0.0309, 0.5094, 0.686], ["Al", 0.4699, 0.0469, 0.8867], ["Tm", 0.7526, 0.5398, 0.058], ["O", 0.5669, 0.2446, 0.1706], ["N", 0.379, 0.1167, 0.9972], ["O", 0.6494, 0.1739, 0.4447], ["Tm", 0.9539, 0.9918, 0.522], ["Tm", 0.6846, 0.3238, 0.8195], ["O", 0.7102, 0.1908, 0.6985], ["Tm", 0.4333, 0.9891, 0.1367], ["N", 0.0902, 0.9617, 0.6526], ["N", 0.7739, 0.9936, 0.5742]]}, "run_times": ["r²SCAN and HSE06 on the channel's crystal in our DFT code (4 atoms): 11 s on 16 vCPUs (Intel Xeon).", "melt, quench and vibrations of the glass with PET-MAD, 6 runs (104 atoms): 1,090 to 2,278 s each on 4 vCPUs (AMD EPYC, Intel Xeon).", "r²SCAN relaxation of the glass in our DFT code, 6 runs (104 atoms): 208 to 635 s each on 16 vCPUs (Intel Xeon).", "levels of the glass in our DFT code, once with HSE06 and twice with dielectric-dependent PBE0, 6 runs (104 atoms): 321 to 782 s each on 16 vCPUs (Intel Xeon).", "melt and quench of the insulator on the channel with PET-MAD, 10 runs (285 atoms): 879 to 3,126 s each on 16 vCPUs (AMD EPYC, Intel Xeon).", "r²SCAN relaxation of the stack in our DFT code, 10 runs (375 atoms): 431 to 1,145 s each on 16 vCPUs (Intel Xeon)."]}